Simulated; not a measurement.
{"formula": "SrCd2Ge2", "space_group": "I4/mmm", "property": "optical response and colour of a metal", "method": {"name": "r²SCAN", "program": "dft", "known_error": "In our tests on 21 metals, its reflectance near 633 nm missed the measured one by 4 percentage points in the median, but by 19 to 28 in copper, TiN and AuAl₂, and in an earlier test by 38 in VN."}, "notes": ["The spectrum is that of independent particles, without local fields or spin–orbit coupling. The free electrons' damping isn't calculated, but taken as 0.1 eV. The transitions between bands are smeared by 0.1 eV, and their lifetimes, which would smooth peaks and dips, are left out.", "A reflectance is a flat surface's at normal incidence, and the colour is that of its mirror reflection in daylight. They and ε are means over polarisations. The film is free-standing and has that mean ε, and the sunlight is AM1.5G. The sphere is far smaller than the wavelength, and a value for a range is a mean over photon energy.", "The lowest plasmon is taken as the first energy at which ε₁ rises through zero with an ε₂ under 2, or under 5 if that zero is sharp. The strongest peak of energy loss can lie far higher. Over 8 eV ε₁ often grazes zero, so the plasmon can be many eV wide, and another zero could have counted. Its energy hasn't been tested against measurement."], "values": {"unscreened_plasma_energy_of_free_electrons_eV": 3.91, "least_unscreened_plasma_energy_over_polarisations_eV": 3.67, "polarisation_of_plasmon_and_onset": "along c", "lowest_plasmon_eV": 10.93, "interband_onset_eV": null, "reflectance_percent": {"450 nm": 53, "550 nm": 52, "633 nm": 50, "650 nm": 50}, "permittivity_at_633_nm": {"ε1": 5.0, "ε2": 18}, "interband_ε2": {"0.5 eV": 22, "0.75 eV": 14, "1 eV": 17, "1.25 eV": 17, "1.5 eV": 19, "2 eV": 18, "3 eV": 16, "5 eV": 6.1}, "colour_CIELAB": {"L*": 77, "a*": -1, "b*": -1, "C*": 1}, "sunlight_absorbed_by_an_opaque_piece_percent": 49, "daylight_through_a_10_nm_film_percent": 25, "width_of_hyperbolic_range_eV": 0.0, "absorption_of_a_small_sphere_in_water_um2_per_um3": {"400 to 700 nm": 11, "700 to 1350 nm": 5.5}, "mean_interband_ε2_from_800_to_2500_nm": 17}, "structure": {"cell": {"a": 4.535, "c": 11.641}, "sites": [["Sr", "2a", 0, 0, 0], ["Cd", "4d", 0, 0.5, 0.25], ["Ge", "4e", 0, 0, 0.3913]], "relaxed_in": "r²SCAN", "starting_structure": "a measured one from the Crystallography Open Database"}, "ground_state": {"method": "r²SCAN", "program": "dft", "energy_above_hull_meV_per_atom": 16, "magnetic_order": "none"}, "notes_on_the_results": {"notes": ["The free electrons' plasma energy is 3.91 eV (3.7 across c and 4.4 along c). The plasmon is given for light polarised along c, where the crystal conducts best. That polarisation's ε₁ first rises through zero at 0.75 eV, but with an ε₂ of 35 that is too damped to count as a plasmon. The lowest zero that is sharp, or has little loss, is the plasmon at 10.93 eV.", "Up to 8 eV, the mean ε₂ of the transitions between bands has a local peak of 20 at 1.6 eV. For light polarised along c, the ε₂ of the transitions between bands is already over 1 at 0.3 eV, the lowest energy that is looked at, so no onset is given. A clear window, in which it stays under 1 just above the plasmon, is looked for only where the plasmon lies under 5 eV.", "At 633 nm, by axis, ε is 13 + 13i across c and −10 + 29i along c. Depending on the polarisation, it reflects 42% across c and 66% along c, a contrast of 24 points.", "Between 0.5 and 5 eV, a small sphere of it in water absorbs with its most prominent peak at 0.91 eV, where its cross-section for each volume is 9.5 μm² per μm³ and ε is −2.8 + 7.4i for the polarisation that absorbs most. By 5 eV that cross-section has risen further, to 87. The sphere's plasmon needs ε₁ near −3.5 and a small ε₂.", "From 1.56 eV to 3.38 eV, ε₁ is negative for one polarisation and positive for another, and that is the widest of several such stretches. But to count as hyperbolic it has to be larger in size than ε₂ in both, and no such range is 0.05 eV wide. Within that stretch it comes nearest at 2.24 eV, where ε is 12 + 16i across c and −9.9 + 21i along c."]}, "run_times": {"this_property": ["r²SCAN single point with independent-particle optics (5 atoms, 512 k-points, 39 empty bands): 3.9 min on 4 vCPUs (AMD EPYC)."]}}